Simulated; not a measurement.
{"formula": "La9Al3N2", "space_group": "P-3m1", "property": "electric field gradients and quadrupole couplings", "method": {"name": "r²SCAN", "program": "dft", "known_error": "In our tests on 74 crystals, none a known magnet or with a U, 83 quadrupole couplings lay typically 10% from the measured ones, but small ones can be far off, and in four salts with nearly degenerate d orbitals Fe's Mössbauer splittings were mostly 1.6 to 3 times too large."}, "notes": ["The gradients are for atoms at rest. Vzz is the tensor's principal value of largest size. A coupling is the size of eQVzz/h, for the isotope's tabulated quadrupole moment Q (Stone, IAEA, INDC(NDS)-0833, 2021). A site's number counts its element's sites in the structure's order.", "The gradients are those of the magnetic state, whose order, uneven filling of the orbitals or slight distortion can give a site a gradient or an asymmetry that the structure's symmetry forbids. Where it makes a site's atoms differ, the largest is given. An NQR line leaves out the hyperfine field of that order, which would split it.", "The remaining notes are on the crystal's structure and ground state.", "r²SCAN can give a metal moments that are too large, or that the real one lacks, and can choose the wrong order."], "caution": "Some of these results are doubtful; see the notes after them.", "values": {"sites": {"La1": {"Vzz_1e21_V_per_m2": -21.8, "asymmetry": 0.03, "isotope": "139La", "quadrupole_coupling_size_MHz": 108, "highest_NQR_line_MHz": 23.2}, "La2": {"Vzz_1e21_V_per_m2": -1.7, "asymmetry": 0.15, "isotope": "139La", "quadrupole_coupling_size_MHz": 8.45, "highest_NQR_line_MHz": 1.81}, "Al1": {"Vzz_1e21_V_per_m2": 0.1, "asymmetry": 0.0, "Vzz_axis": "along c", "isotope": "27Al", "quadrupole_coupling_size_MHz": 0.372, "highest_NQR_line_MHz": 0.112}, "Al2": {"Vzz_1e21_V_per_m2": -0.06, "asymmetry": 0.0, "Vzz_axis": "along c", "isotope": "27Al", "quadrupole_coupling_size_MHz": 0.222, "highest_NQR_line_MHz": 0.067}, "N": {"Vzz_1e21_V_per_m2": 0.0}}}, "structure": {"cell": {"a": 7.173, "c": 8.782}, "sites": [["La", "3e", 0.5, 0, 0], ["La", "6i", 0.1706, 0.8294, 0.3295], ["Al", "1a", 0, 0, 0], ["Al", "2d", "1/3", "2/3", 0.6656], ["N", "2d", "1/3", "2/3", 0.1735]], "relaxed_in": "r²SCAN", "starting_structure": "a calculated one from the Alexandria database"}, "ground_state": {"method": "r²SCAN", "program": "dft", "energy_above_hull_meV_per_atom": 44, "magnetic_order": "ferromagnetic", "kind_of_order_is_decided_in_this_method": false}, "notes_on_the_results": {"notes": ["At Al2, a coarser mesh of k-points changes the gradient by 33%.", "By Löwdin's projections, Al1's p orbital along the axis of Vzz holds 0.79 electrons, and the two across it 0.79 each on average; Al2's p orbital along the axis of Vzz holds 0.79 electrons, and the two across it 0.79 each on average. These counts move charge from anions to cations, so they compare only between sites with like neighbours, and to about 0.03 electron. In our tests an imbalance of under 0.2 electron followed the gradient poorly.", "At N, Vzz is under 0.005 in size, and is counted as zero.", "At La1 and La2, a coarser mesh of k-points may change the gradient by up to a quarter, or by 0.04 × 10²¹ V/m² where it is small.", "The remaining notes are on the crystal's structure and ground state.", "The magnetic order is undecided, since a rougher run with opposed spins, which are slight within the atomic spheres, ended near or below parallel spins and wasn't followed up."]}, "run_times": {"this_property": ["r²SCAN single point with electric field gradients, 2 runs (14 atoms, spin-polarised): 37 s (288 k-points) and 45 s (486 k-points) on 16 vCPUs (AMD EPYC).", "r²SCAN single point (14 atoms, 288 k-points, spin-polarised): 54 s on 16 vCPUs (AMD EPYC).", "Together these used 36 vCPU-minutes."]}}